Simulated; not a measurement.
{"formula": "ZrZn2", "space_group": "Fd-3m", "property": "relaxed structure and ground state", "method": {"name": "LDA", "program": "dft", "in_general": "The crystal is relaxed with density functional theory in a plane-wave PAW code, using LDA, the local density approximation, with spin. DFT starts from a learned potential's guess (PET-MAD or PET-OMat) where that lies near the starting structure, and from the starting structure too where the guess goes far. A few collinear magnetic orders are tried wherever a moment survives, and the relaxation keeps the starting symmetry unless such an order lowers it. All this is at 0 K, for perfectly ordered crystals, without zero-point energy, spin–orbit coupling, a Hubbard U or long-range dispersion forces.", "caveats": ["Its PAW files were made for PBE, and in tests two programs' LDA formation energies typically differed by 0.01 eV per atom, and by 0.02 in oxides."]}, "caution": "Some of these results are doubtful; see the notes after them.", "values": {"volume_Å3_per_atom": 15.52, "density_g_per_cm3": 7.92, "formation_energy_eV_per_atom": -0.33, "band_gap_eV": 0.0, "magnetic_order": "ferromagnetic", "net_spin_moment_μB_per_formula_unit": 0.35, "largest_atomic_spin_moment_μB": 0.2}, "structure": {"origin_choice": 2, "cell": {"a": 7.195}, "sites": [["Zr", "8a", 0.125, 0.125, 0.125], ["Zn", "16d", 0.5, 0.5, 0.5]], "relaxed_in": "LDA", "starting_structure": "a measured one from the Crystallography Open Database", "before_relaxation": {"space_group": "Fd-3m", "origin_choice": 2, "cell": {"a": 7.397}, "sites": [["Zr", "8a", 0.125, 0.125, 0.125], ["Zn", "16d", 0.5, 0.5, 0.5]]}}, "measured": ["Measured at an unlisted temperature: a = 7.397 Å (Schreurs et al., Materials Research Bulletin 24, 1141, 1989; COD 1540924). The relaxed volume is 8.0% smaller."], "notes_on_the_results": {"notes": ["Relaxed ZrZn₂: space group Fd-3m, 6 atoms in the primitive cell, 15.52 Å³ per atom, 7.92 g/cm³", "Neighbours: Zr has 12 Zn at 2.98 Å and 4 Zr at 3.12 Å. Zn has 6 Zn at 2.54 Å and 6 Zr at 2.98 Å [icosahedron].", "Formation energy: −0.330 eV per atom, from ω-Zr (space group P6/mmm; LDA puts this form 15 meV per atom lower than hcp Zr) and hcp Zn (space group P6_3/mmc).", "Magnetism: undecided, since the lowest states are too close to rank with confidence. One has no moments, and the results here are for another, which is ferromagnetic, with a net moment of 0.35 μB per formula unit (μ₀M = 0.086 T). The moments within atomic spheres, whose radii are about 0.4 of each atom's shortest bond and so grow with it, are Zr 0.20 μB. DFT often gives a metal weak moments that the real one lacks, so these may not be real.", "This is the lowest state found from six collinear starts. On the structure relaxed from parallel spins, rougher runs with fewer k-points give the states these energies in meV per Zr: parallel, 0; no moments, +3.5. With the full k-points, and relaxed only where that promised a gain, the best other state lies 0.6 meV per Zr higher.", "Band gap (LDA): none, so it is a metal. The density of states at the Fermi level, averaged over about 0.1 eV, is 1.27 per eV per atom. Its spin polarisation is 5%, in favour of the majority spin."]}, "run_times": {"this_calculation": ["LDA single point, 15 runs: from 3 s (6 atoms, 7×7×7 k-mesh, light settings) to 10 s (12 atoms, 216 k-points, spin-polarised, light settings) on 4 vCPUs (AMD EPYC), summing to 80 s.", "LDA single point (24 atoms, 108 k-points, spin-polarised, light settings): 19 s on 16 vCPUs (Intel Xeon).", "LDA relaxation (6 atoms, 432 k-points, 4 steps): 5 s on 4 vCPUs (AMD EPYC).", "LDA single point with band energies (6 atoms, 1,024 k-points, bands at 96 k-points, spin-polarised): 9 s on 4 vCPUs (AMD EPYC).", "Together these used 11 vCPU-minutes."]}}